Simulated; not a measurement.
{"formula": "RbThBS4", "space_group": "P2_1/m", "property": "spin–orbit splittings at the band edges", "method": {"name": "r²SCAN with spin–orbit coupling", "program": "dft", "known_error": "In our tests on 11 semiconductors with no atom heavier than tellurium, r²SCAN's split-off energies were typically 5% under the measured ones (in Carrier and Wei, arXiv:cond-mat/0403409), while its gaps are usually too narrow, and its spin splittings have had only one test against measurement (Sakano et al., arXiv:1205.3005)."}, "notes": ["The bands, and so the gap, were made self-consistent with spin–orbit coupling, with no atom moved.", "The crystal has an inversion, which with time reversal keeps every level twofold, so no band's spins are split.", "Coordinates of k are in the reciprocal axes of the conventional cell.", "The remaining notes are on the crystal's structure and ground state.", "The gap in r²SCAN is typically 20 to 30% too narrow, by our tests."], "structure": {"cell": {"a": 6.159, "b": 6.425, "c": 9.112, "beta": 109.33}, "sites": [["Rb", "2e", 0.2228, 0.25, 0.4353], ["Th", "2e", 0.2609, 0.25, 0.9484], ["B", "2e", 0.6969, 0.25, 0.825], ["S", "2e", 0.8784, 0.25, 0.0491], ["S", "2e", 0.8769, 0.25, 0.688], ["S", "4f", 0.5018, 0.5074, 0.2119]], "relaxed_in": "r²SCAN", "starting_structure": "a calculated one from the Alexandria database"}, "values": {"r²SCAN_gap_without_the_coupling_eV": 2.73, "r²SCAN_gap_with_the_coupling_eV": 2.71, "valence_top_at": "Γ", "conduction_bottom_at": "near k = (0.42, 0, −0.21)", "valence_spin_splitting_meV": 0, "valence_spin_splitting_coefficient_α_eV_Å": 0, "conduction_spin_splitting_meV": 0, "conduction_spin_splitting_coefficient_α_eV_Å": 0}, "ground_state": {"method": "r²SCAN", "program": "dft", "energy_above_hull_meV_per_atom": 15, "magnetic_order": "none"}, "notes_on_the_results": {"notes": ["Without the coupling, neither edge is a threefold level that lies clear of the other bands, so no split-off energy is given."]}, "run_times": {"this_property": ["r²SCAN+SOC single point with band energies (14 atoms, 30 k-points, with a search for the band edges over many further k-points): 24 s on 16 vCPUs (Intel Xeon)."]}}